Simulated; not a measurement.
{"fragment": "CH2C(O)CHCC", "formula": "C5H3O", "face": "NiAl(100)", "about": "Part of a network of reactions for the thermal atomic layer deposition of NiAl on itself. The slab was cut from the crystal at rev-vdW-DF2's lattice (a = 2.881 Å), and is 8.6 Å thick, with its lowest 57% of atoms held and Al outermost. In rev-vdW-DF2 its surface energy is 26% above that of the lowest face that was tried, (110), at chemical potentials midway between those of the film's equilibria with its two neighbouring solids. In rev-vdW-DF2's tests of this slab with Cl, CO and an adatom, a finer k-mesh than the energies' moved an energy of adsorption by up to 0.02 eV (1.4%), a wider cell (where the site was the same) by 0.007 eV (0.4%), and more held layers by 0.03 eV (1.9%), where the percentages are of those energies' mean size.", "method": "Plane-wave PAW DFT. rev-vdW-DF2 made the structures and vibrations, from starts that learned potentials proposed, and r²SCAN+rVV10, optB88-vdW and RPBE are single points on those structures. optB88-vdW is close kin to rev-vdW-DF2, so their agreement shows little, and RPBE has no dispersion, so it binds large fragments too weakly. A star marks what is adsorbed. Each fragment is alone in its cell on a clean face, where a film that grows is crowded and rough. Energies are electronic, with no zero-point energy unless they say so. The slab is Al48Ni36, with its lowest 48 atoms held, in a cell of 1.00 nm² by 25 Å, with a dipole correction. Its k-mesh is 2×2 shifted for structures and 3×3 shifted for energies, which are extrapolated from a Gaussian smearing of 0.2 eV. Each energy had a search for lower electronic states. rev-vdW-DF2's also tested for a magnet, and the other methods have spin only where it found one. Free molecules and solids were relaxed in rev-vdW-DF2 too, in cells and meshes of their own, and each method has one cutoff for them and the slab. Atoms count as bonded within 1.22 times the sum of their covalent radii plus 0.1 Å, and hollows of different stacking aren't told apart. Wavenumbers are with the slab held still, so by the reduced mass the stretch of a bond to one of its atoms is too low, by up to about half where that atom is much the lighter.", "search": "The learned potential PET-MAD relaxed 112 starts, which were made by docking it at random sites. It then tried 96 changes to the lowest. Another learned potential relaxed 144 more starts. DFT relaxed 2 of the proposed structures.", "known_errors": ["Against 9 binding energies of H, O and small molecules on Ru, Rh and Ir, derived from measurements, the mean absolute error was 0.33 eV (29% of the mean size) in rev-vdW-DF2, 0.49 (43%) in r²SCAN+rVV10, 0.33 (29%) in optB88-vdW and 0.29 (25%) in RPBE. In rev-vdW-DF2, all of them were too strong. RPBE's error is mostly that of NH₃ and two alkanes, which it binds too weakly or not at all. In rev-vdW-DF2, 7 differences between them of over 0.2 eV (0.61 on average) were 25% off, and 100% had the right sign. So rev-vdW-DF2 missed our pass mark (0.2 eV and 25%, with differences under 50% off and 85% right in sign). Trends between faces are barely tested. No measured case had a halogen, a precursor or a large ligand, or was on Mo or a compound.", "A random 75 early fragments were searched again, about three times as hard and from another seed. In rev-vdW-DF2 that found a state over 0.1 eV lower (3% of a mean formation energy) in 6 of them, by at most 0.8 eV. The larger ones among them had had about 50 to 65 starts on PET-MAD, where later ones have 112."], "first_starts_that_became_something_else_on_PET-MAD": {"[C][C]12[CH][C]1([O])[CH2]2*": 1, "cyclo[C(C)C(CH2)(O)CH]*": 1}, "formation_energy_eV": {"reaction": "5 CH4(g) + H2O(g) → CH2C(O)CHCC* + 9.5 H2(g)", "rev-vdW-DF2": 4.13, "r²SCAN+rVV10": 4.72, "optB88-vdW": 3.92, "RPBE": 6.01, "range": "2.09 eV, 45% of their mean size (0.80 eV without RPBE)", "signs": "agree"}, "in_rev-vdW-DF2": {"bonded": "C to 2 Al (×2); C to 1 Al (×2); O to 1 Al", "bonds_to_the_slab_Å": {"C1–Al(s)": [1.98, 1.99], "C2–Al(s)": [1.98, 2.32], "C3–Al(s)": [2.19], "C6–Al(s)": [2.14], "O9–Al(s)": [1.85]}, "own_bonds_Å": {"C1–C2": 1.41, "C2–C3": 1.44, "C3–H4": 1.1, "C3–C5": 1.45, "C5–C6": 1.43, "C6–H7": 1.1, "C6–H8": 1.09, "C5–O9": 1.33}, "bader_charge_e": -3.65, "bader_charges_e": {"C1": -1.42, "C2": -0.73, "C3": -0.38, "H4": 0.04, "C5": 0.62, "C6": -0.49, "H7": 0.04, "H8": 0.03, "O9": -1.36}, "work_function_eV": {"clean": 4.22, "with_it": 4.15}, "largest_move_of_a_slab_atom_Å": 0.15, "poses_and_their_eV_above_it_on_the_structures_mesh": [["C to 2 Al (×2); C to 1 Al (×2); O to 1 Al", 0.0], ["C to 2 Al (×2); C to 1 Al (×2); O to 1 Al", 0.25]], "structure_Å": "C1 0.00 0.00 0.97; C2 -1.25 0.54 1.35; C3 -1.52 1.81 1.96; H4 -0.79 2.33 2.59; C5 -2.89 2.28 2.01; C6 -3.20 3.67 2.16; H7 -4.21 3.89 2.51; H8 -2.42 4.29 2.61; O9 -3.87 1.45 1.65; Al(s) 0.02 -1.74 0.00; Al(s) 1.64 0.72 0.13; Al(s) -2.53 -0.15 0.01; Al(s) -0.89 2.34 -0.07; Al(s) -3.23 4.03 0.05; Al(s) -4.79 1.55 0.05"}, "run_times": ["a search for a fragment's poses with the learned potential PET-MAD (93 atoms): 464 s on 16 vCPUs (AMD EPYC).", "relaxations with a learned potential, and not DFT (93 atoms): 26 s on one shared H100.", "rev-vdW-DF2 relaxation of a slab, 3 runs (84 to 93 atoms): 53 to 89 s each on 16 vCPUs (AMD EPYC, Intel Xeon).", "rev-vdW-DF2 single point on a slab, with a search for lower electronic states, 3 runs (84 to 93 atoms): 25 to 516 s each on 16 vCPUs (AMD EPYC, Intel Xeon).", "r²SCAN+rVV10 single point on a slab, with a search for lower electronic states, 2 runs (84 to 93 atoms): 173 to 214 s each on 16 vCPUs (Intel Xeon).", "optB88-vdW single point on a slab, with a search for lower electronic states, 2 runs (84 to 93 atoms): 37 to 148 s each on 16 vCPUs (AMD EPYC, Intel Xeon).", "RPBE single point on a slab, with a search for lower electronic states, 2 runs (84 to 93 atoms): 54 to 58 s each on 16 vCPUs (Intel Xeon).", "rev-vdW-DF2 force constants of an adsorbate by finite differences in the DFT code, 2 runs (93 atoms): 356 to 579 s each on 16 vCPUs (AMD EPYC, Intel Xeon)."]}